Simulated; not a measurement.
{"step": "Al(CH3)3* → Al(CH3)2* + CH3*", "covered_by": "I*, 6 in the cell, or 5.2 a nm²", "face": "Al₃Sc(111)", "about": "Part of a network of reactions for the thermal atomic layer deposition of Al3Sc on itself. The slab was cut from the crystal at rev-vdW-DF2's lattice (a = 4.094 Å), and is 7.3 Å thick, with its lowest 50% of atoms held and Al and Sc outermost. In rev-vdW-DF2 it had the lowest surface energy of 9 endings of 5 low-index faces that aren't polar, each in its smallest cell, at chemical potentials midway between those of the film's equilibria with its two neighbouring solids. In rev-vdW-DF2's tests of this slab with Cl, CO and an adatom, a finer k-mesh than the energies' moved an energy of adsorption by up to 0.03 eV (2.3%), a wider cell (where the site was the same) by 0.04 eV (2.8%), and more held layers by 0.11 eV (7.6%), where the percentages are of those energies' mean size.", "method": "Plane-wave PAW DFT in our DFT code. rev-vdW-DF2 made the structures and vibrations, from starts that learned potentials proposed, and r²SCAN+rVV10, optB88-vdW and RPBE are single points on those structures. optB88-vdW is close kin to rev-vdW-DF2, so their agreement shows little. RPBE has no dispersion, so it binds large fragments too weakly, to the slab and to each other. A star marks what is adsorbed. Energies are electronic, with no zero-point energy unless they say so. PET-MAD ran with D3 dispersion. The slab is Al48Sc16, with its lowest 32 atoms held, in a cell of 1.16 nm² by 25 Å, with a dipole correction. Its k-mesh is 2×2 shifted for structures and 3×3 shifted for energies, which are extrapolated from a Gaussian smearing of 0.2 eV. Each energy had a search for lower electronic states. rev-vdW-DF2's also tested for a magnet, and the other methods have spin only where it found one. In a bond or a structure the slab's atoms are marked (s) and the layer's (l), and z is from the slab's highest atom under the layer alone. Atoms count as bonded within 1.22 times the sum of their covalent radii plus 0.1 Å, and hollows of different stacking aren't told apart. Wavenumbers are with the slab held still, so by the reduced mass the stretch of a bond to one of its atoms is too low, by up to about half where that atom is much the lighter. The layer is held still too, so the stretch of a heavy atom's bond to one of its light atoms can be several times too low. The layer's copies are spectators, and whatever the equation names is added to them. Every structure has that same count, which stay whole on the slab but are arranged anew, and its energy is taken against the layer alone, as its own search arranged it, which needn't be the lowest way. What is added can squeeze the spectators into the rest of a small cell, which can cost more than on a wide face at this coverage. Only a metal atom that is added, bare or in a complex, may bond to spectators, and not if one of its ligands is their like. Any other bond to one counts as another species, and so as another step. Whether such a layer would form, or last at a process's temperature, isn't tested here. Each reactant and product is at its lowest found, in a cell of its own with the whole layer. But Al(CH3)3* was sought by landing the free molecule, so a lower form may lie behind a barrier. A path may pass through such a form, and the values still count from the given one.", "the_layer_alone_in_rev-vdW-DF2": {"copies_by_their_bonds": {"I to 2 Al and 1 Sc": 4, "I to 1 Al and 1 Sc": 2}}, "search": "The learned potential PET-MAD began 18 scans and 40 guesses with the bonds half made, tried tops in 64 further arrangements of the spectators, and refined the lowest. DFT tried 3 of its lowest paths, and a lower one may exist. Moves between sites, of the spectators too, are taken to be faster than the step.", "known_errors": ["Against 15 barriers of small molecules on Ru, Rh, Ir and NiAl, derived from measurements (three are those of functionals that match molecular beams, one of them RPBE), the mean absolute error was 0.41 eV (46% of the mean size) in rev-vdW-DF2, 0.50 (55%) in r²SCAN+rVV10, 0.35 (39%) in optB88-vdW and 0.16 (18%) in RPBE. On average rev-vdW-DF2 put the 7 from the gas 0.56 eV (77%) too low, the 5 splittings on the surface 0.29 eV (31%) too low and the 3 recombinations 0.28 eV (22%) too high. In rev-vdW-DF2, 29 differences between them of over 0.2 eV (0.87 on average) were 58% off, and 86% had the right sign. So rev-vdW-DF2 missed our pass mark (0.2 eV and 25%, with differences under 50% off and 85% right in sign). RPBE met it. Trends between faces are barely tested. No measured case had a halogen, a precursor or a large ligand, or was on Mo or a silicide.", "In all 26 whole reactions that were checked against tabulated enthalpies (of metal halides, carbonyls and RuO₄), all four methods put the way from the gaseous precursor to the film too far uphill, by a mean 1.6 to 1.9 eV a molecule (47% to 57% of the mean size). Their spread doesn't show this error, and how it's shared among the steps is unknown.", "That check is of clean faces. Among spectators only two values were checked, water's binding among O on Ru and CO's barrier to burning among O on Rh (with 0.44 of a layer, against the measured 0.5), and the mean absolute error was 0.18 eV (20% of the mean size) in rev-vdW-DF2, 0.33 (37%) in r²SCAN+rVV10, 0.18 (21%) in optB88-vdW and 0.27 (30%) in RPBE. These are too few for a pass.", "A lower arrangement may exist. A fragment that is no step's reactant has seldom had such a start.", "Of 161 random states and tops on covered faces, a search twice as long from another seed found one lower by over 0.1 eV for 29 (18%), by 1.12 eV at most, and only a higher one for 25. It found one for 1 of the 2 that had none.", "In 14 random cases with no spin in the narrower cells, VASP's r²SCAN+rVV10 gave the saddles' heights over their two ends within 0.008 eV of this program's on average (1.0% of their mean size), and 0.04 eV at worst."], "outcome": "The top is a saddle that was converged on DFT's forces, with a negative curvature along its mode. DFT relaxations from its two sides gave the structures before and after it. Those could stop at 0.05 eV/Å, so either may be a shelf and no true minimum.", "top_above_the_reactants_eV": {"covered": {"rev-vdW-DF2": 0.49, "r²SCAN+rVV10": 0.55, "optB88-vdW": 0.57, "RPBE": 1.11, "range": "0.62 eV, 91% of their mean size (0.08 eV without RPBE)"}, "clean": {"rev-vdW-DF2": 0.21, "r²SCAN+rVV10": 0.16, "optB88-vdW": 0.25, "RPBE": 0.3}}, "top_above_the_free_molecule_eV": {"covered": {"rev-vdW-DF2": -0.08, "r²SCAN+rVV10": -0.11, "optB88-vdW": -0.11, "RPBE": 1.54, "range": "1.65 eV, 359% of their mean size (0.03 eV without RPBE)", "signs": "differ, but only by RPBE's"}, "clean": {"rev-vdW-DF2": -0.86, "r²SCAN+rVV10": -0.99, "optB88-vdW": -0.86, "RPBE": 0.1}}, "top_above_the_products_eV": {"covered": {"rev-vdW-DF2": 0.72, "r²SCAN+rVV10": 0.83, "optB88-vdW": 0.71, "RPBE": 0.89, "range": "0.18 eV, 23% of their mean size (0.12 eV without RPBE)"}, "clean": {"rev-vdW-DF2": 0.57, "r²SCAN+rVV10": 0.58, "optB88-vdW": 0.56, "RPBE": 0.58}}, "reaction_energy_eV": {"covered": {"rev-vdW-DF2": -0.23, "r²SCAN+rVV10": -0.28, "optB88-vdW": -0.14, "RPBE": 0.22, "range": "0.50 eV, 230% of their mean size (0.14 eV without RPBE)", "signs": "differ, but only by RPBE's"}, "clean": {"rev-vdW-DF2": -0.35, "r²SCAN+rVV10": -0.42, "optB88-vdW": -0.3, "RPBE": -0.28}}, "rise_of_the_top_from_the_clean_face_eV": {"rev-vdW-DF2": 0.78, "r²SCAN+rVV10": 0.88, "optB88-vdW": 0.75, "RPBE": 1.44, "range": "0.69 eV, 72% of their mean size (0.13 eV without RPBE)", "signs": "agree"}, "entrance": "PET-MAD pressed the molecule through the layer onto the slab and lifted it off in several ways, and DFT relaxed only the highest point of the lowest one or two, with the height of its centre held and springs that keep its bonds from stretching far, which can raise it. A point whose layer then moved by over 0.8 Å is passed over, so the easiest way in may be lower. It lay 5.1 Å from the slab, and at -0.14 eV against the free molecule in rev-vdW-DF2. So no clear barrier over the gas was seen, but the potential may hide one further in.", "rates": {"about": "By transition-state theory, at kT/h over the highest in free energy of the top and the two sides, with no tunnelling, diffusion or count of equivalent paths. Where two fragments meet, a constant is per site, and is to be multiplied by both coverages. The adsorbate's atoms vibrate harmonically on a rigid slab, with imaginary modes and those under 50 cm⁻¹ raised to that, which understates the entropy of what is loosely bound. They leave out the layer's own vibrations and the entropy of its arrangements.", "°C": [200, 300, 400], "forward": {"rev-vdW-DF2_zero_point_change_to_the_top_eV": 0.02, "rev-vdW-DF2_prefactor_over_the_top_at_300_°C_per_s": "8.4e+10", "log10_rate_constant_per_s": {"rev-vdW-DF2": [5.5, 6.4, 7.1], "r²SCAN+rVV10": [4.9, 5.9, 6.7], "optB88-vdW": [4.7, 5.7, 6.5], "RPBE": [-1.1, 1.0, 2.5], "range": [6.6, 5.4, 4.6], "range_without_RPBE": [0.8, 0.7, 0.6]}}, "backward": {"rev-vdW-DF2_zero_point_change_to_the_top_eV": 0.0, "rev-vdW-DF2_prefactor_over_the_top_at_300_°C_per_s": "3.6e+12", "log10_rate_constant_per_s": {"rev-vdW-DF2": [4.9, 6.2, 7.2], "r²SCAN+rVV10": [3.7, 5.3, 6.4], "optB88-vdW": [5.0, 6.3, 7.3], "RPBE": [3.0, 4.7, 5.9], "range": [2.0, 1.6, 1.4], "range_without_RPBE": [1.3, 1.0, 0.9]}}, "from_the_gas": {"about": "Of an ideal gas that is trapped at every collision, and then either leaves or takes this step, on 15 sites a nm². It assumes a free way to where the path begins, which may be a ready hole in the layer, so the real chance may be orders of magnitude lower.", "collisions_per_site_and_s_at_10_Pa": [9500.0, 8600.0, 8000.0], "log10_chance_per_collision_if_the_way_in_is_free": {"rev-vdW-DF2": [-6.5, -6.4, -6.4], "r²SCAN+rVV10": [-6.2, -6.2, -6.2], "optB88-vdW": [-6.1, -6.2, -6.2], "RPBE": [-23.7, -20.7, -18.5], "range": [17.6, 14.5, 12.3], "range_without_RPBE": [0.4, 0.2, 0.2]}}}, "in_rev-vdW-DF2": {"apart": {"Al(CH3)3*": "C to 1 Sc; Al to a spectator's I", "Al(CH3)2*": "Al to 1 Al and 1 Sc; C to 1 Sc; H to 1 Sc; Al to a spectator's I", "CH3*": "C to 1 Al and 1 Sc; H to 1 Sc"}, "along_the_path": {"before": {"eV_against_the_top_on_the_structures_mesh": -0.12, "parting_Al1–C10_Å": 2.15, "bonded": "Al to 2 Al and 1 Sc; C to 1 Sc; C to 1 Al"}, "top": {"eV_against_the_top_on_the_structures_mesh": 0.0, "parting_Al1–C10_Å": 2.86, "bonded": "Al to 1 Al and 1 Sc; C to 1 Sc; C to 1 Al"}, "after": {"eV_against_the_top_on_the_structures_mesh": -0.06, "parting_Al1–C10_Å": 3.56, "bonded": "Al to 2 Al and 1 Sc; C to 1 Sc; C to 1 Al; Al to a spectator's I"}}, "at_the_top": {"bonds_to_the_slab_Å": {"Al1–Al(s)": [2.67], "Al1–Sc(s)": [2.87], "C6–Sc(s)": [2.73], "C10–Al(s)": [2.05]}, "own_bonds_Å": {"Al1–C2": 1.97, "Al1–C6": 1.99}, "bader_charge_e": -0.69, "bader_charges_e": {"Al1": 1.53, "C2": -0.71, "C6": -0.78, "C10": -0.69}, "work_function_eV": {"the_layer_alone": 4.58, "with_it": 4.46}, "wavenumbers_cm-1": "75i 105 125 138 155 163 171 179 196 212 240 266 418 551 577 595 613 625 655 659 701 1170 1173 1203 1335 1356 1387 1392 1395 1405 2843 2893 2933 2934 2959 2995 3007 3011 3021", "to_the_nearest_spectators_Å": ["H11–I(l) 2.76", "H13–I(l) 3.19", "H9–I(l) 3.22"], "structure_Å": "Al1 0.00 0.00 2.24; C2 0.01 1.15 3.84; H3 -0.92 0.98 4.40; H4 0.08 2.22 3.59; H5 0.86 0.90 4.50; C6 -0.96 -1.72 2.53; H7 -0.39 -2.13 3.39; H8 -1.98 -1.49 2.88; H9 -1.05 -2.58 1.84; C10 2.32 -1.63 2.60; H11 3.36 -1.55 2.93; H12 1.78 -0.92 3.25; H13 1.94 -2.64 2.85; Sc(s) -0.58 -1.48 -0.16; Al(s) 0.81 1.01 -0.10; Al(s) 2.33 -1.52 0.55; I(l) 6.08 -1.49 2.45; I(l) 0.45 -5.39 2.25; I(l) -3.48 -4.66 2.18"}}, "notes": ["Al(CH3)3* is bound differently on the clean face (Al to 2 Al and 1 Sc; C to 1 Sc; H to 1 Sc), so the two faces' values are of unlike states.", "In RPBE the reactant lies above the free molecule at this structure, so barriers and rates from that state mean little there."], "run_times": ["a search for a fragment's layers with the learned potential PET-MAD (76 atoms): 1,589 s on 16 vCPUs (AMD EPYC).", "anneals by molecular dynamics, and relaxations with a learned potential, and not DFT (70 atoms): 92 s on one shared H100.", "relaxations with a learned potential, and not DFT (70 atoms): 1 s on one shared H100.", "rev-vdW-DF2 relaxation of a slab in our DFT code, 5 runs (70 atoms): 42 to 85 s each on 16 vCPUs (AMD EPYC, Intel Xeon).", "rev-vdW-DF2 single point on a slab in our DFT code, with a search for lower electronic states, 4 runs (70 to 83 atoms): 21 to 352 s each on 16 vCPUs (AMD EPYC, Intel Xeon).", "a search for a fragment's poses with the learned potential PET-MAD (77 atoms): 816 s on 16 vCPUs (AMD EPYC).", "a search for a step's saddles with the learned potential PET-MAD, 2 runs (77 to 83 atoms): 1,396 to 1,508 s each on 16 vCPUs (AMD EPYC).", "a search for a fragment's poses among spectators with the learned potential PET-MAD (83 atoms): 1,265 s on 16 vCPUs (Intel Xeon).", "rev-vdW-DF2 search for a saddle and its ends in our DFT code, with the learned potential PET-MAD choosing the steps (83 atoms): 444 s on 16 vCPUs (AMD EPYC).", "r²SCAN+rVV10 single point on a slab in our DFT code, with a search for lower electronic states, 2 runs (70 to 83 atoms): 138 to 232 s each on 16 vCPUs (Intel Xeon).", "optB88-vdW single point on a slab in our DFT code, with a search for lower electronic states, 2 runs (70 to 83 atoms): 25 to 116 s each on 16 vCPUs (AMD EPYC, Intel Xeon).", "RPBE single point on a slab in our DFT code, with a search for lower electronic states, 2 runs (70 to 83 atoms): 24 to 73 s each on 16 vCPUs (AMD EPYC, Intel Xeon).", "rev-vdW-DF2 force constants of an adsorbate by finite differences in our DFT code, 3 runs (83 atoms): 227 to 1,112 s each on 16 vCPUs (AMD EPYC, Intel Xeon)."]}